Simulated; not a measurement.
{"formula": "Li2SrNb2O7", "space_group": "Cmcm", "property": "effective masses", "method": {"name": "r²SCAN without spin–orbit coupling or phonons, as the bare bands' conductivity masses, averaged over each edge's carriers at 300 K", "program": "The DFT code and BoltzTraP2 26.3.1", "known_error": "We have no test on bands as narrow as its holes', whose masses depend strongly on the functional, and whose real carriers often hop as small polarons, while in our tests the electrons' masses of 12 semiconductors were 8% off HSE06's."}, "notes": ["A carrier's mass is the harmonic mean over directions.", "The distance to the next band is the least at one k-point, among the states within 0.1 eV of the edge.", "Values are capped at 50 mₑ. A heavier mass is only rough, and the interpolation's noise can make it far too light.", "Coordinates of k are in the reciprocal axes of the conventional cell.", "The remaining notes are on the crystal's structure and ground state.", "The gap in r²SCAN is typically 20 to 30% too narrow, by our tests."], "values": {"electron_mass_mₑ": 0.51, "electron_masses_by_direction_mₑ": {"along c": 0.33, "along b": 0.35, "along a": "over 50"}, "electron_density_of_states_mass_mₑ": 1.5, "effective_density_of_conduction_states_at_300_K_per_cm3": 4.6e+19, "conduction_bottom_at": "Γ", "distance_to_the_next_conduction_band_eV": 0.04, "hole_mass_mₑ": 4.8, "hole_masses_by_direction_mₑ": {"along c": 3.1, "along b": 5.5, "along a": 7.8}, "hole_density_of_states_mass_mₑ": 6.1, "effective_density_of_valence_states_at_300_K_per_cm3": 3.7e+20, "valence_top_at": "zone-boundary point k = (1, 0, 0)", "distance_to_the_next_valence_band_eV": 0.0}, "structure": {"cell": {"a": 17.985, "b": 5.601, "c": 5.588}, "sites": [["Li", "8e", 0.2383, 0, 0], ["Sr", "4c", 0, 0.2445, 0.25], ["Nb", "8g", 0.1161, 0.7457, 0.25], ["O", "4c", 0, 0.7951, 0.25], ["O", "8e", 0.1168, 0, 0], ["O", "8e", 0.4046, 0, 0], ["O", "8g", 0.219, 0.7184, 0.25]], "relaxed_in": "r²SCAN", "starting_structure": "a measured one from the Crystallography Open Database"}, "ground_state": {"method": "r²SCAN", "program": "dft", "energy_above_hull_meV_per_atom": 6, "magnetic_order": "none"}, "notes_on_the_results": {"notes": ["The conduction band comes within 0.02 eV of its bottom at the zone-boundary point k = (1, 0, 0) too.", "Electrons, whose edge lies at Γ: 0.33 mₑ along c, 0.35 along b and 10000 along a, with a harmonic mean of 0.51. Their band comes within 0.02 eV of that edge at the zone-boundary point k = (1, 0, 0), where the gap counts as direct. Their density-of-states mass, with all bands and valleys, is 1.49 mₑ. At the edge's own wavevector, the next band lies 0.05 eV higher. Among the states within 0.1 eV of the edge, that vertical distance falls to about 0.04 eV."]}, "run_times": {"this_property": ["r²SCAN single point with band energies, 6 runs (24 atoms, 36 k-points): from 10 s (bands at 44 k-points) to 38 s (bands at 320 k-points) on 16 vCPUs (AMD EPYC), summing to 2.0 min.", "r²SCAN single point with band energies (24 atoms, 36 k-points, bands at 1 k-point): 12 s on 4 vCPUs (AMD EPYC).", "BoltzTraP2, band interpolation and Boltzmann transport (24 atoms, 9 bands, 724 irreducible k-points): 24 s on 4 vCPUs (AMD EPYC).", "Together these used 35 vCPU-minutes."]}}